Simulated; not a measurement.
{"formula": "HfAs2O7", "space_group": "C2/c", "property": "relaxed structure and formation energy", "method": {"name": "r²SCAN", "program": "dft", "known_error": "On oxides and halides in our tests, it missed measured formation enthalpies by 0.07 eV per atom and volumes by 1% on average. Its competing phases and elements may have used any of our builds. Put on one zero, their energies agreed within 0.13 meV per atom in nine of ten, but about one magnetic run in fifty ended in another state."}, "notes": ["A learned potential took the relaxation's first steps, and DFT finished it. No distortion of lower symmetry was looked for, except any that an order of spins or orbitals brings, so the crystal may be unstable against one.", "The values with spin–orbit coupling rest on a further run, with no atom moved. All the others leave it out.", "The hull is built from a list of measured and predicted phases of these elements, in the same method. Most of those were relaxed by a learned potential and then loosely by DFT, which in a few left the potential's cell as it was.", "In our tests the cohesive energies of 22 transition metals missed by 0.4 eV per atom on average, and a compound carries its elements' errors in proportion.", "A label such as O1 counts that element's sites, in the structure's order.", "The formation energy is relative to hcp Hf, black As (not its usual form) and O₂ molecules.", "The gap in r²SCAN is typically 20 to 30% too narrow, by our tests."], "caution": "Some of these results are doubtful; see the notes after them.", "structure": {"cell": {"a": 7.126, "b": 8.267, "c": 9.793, "beta": 103.17}, "sites": [["Hf", "4a", 0, 0, 0], ["As", "8f", 0.1895, 0.364, 0.2012], ["O", "4e", 0, 0.4667, 0.25], ["O", "8f", 0.1037, 0.1882, 0.1315], ["O", "8f", 0.1434, 0.16, 0.6505], ["O", "8f", 0.2411, 0.017, 0.9147]], "relaxed_in": "r²SCAN", "before_relaxation": {"source": "a guess, made by putting other elements into another crystal's structure, and relaxing or resizing it with learned potentials", "space_group": "C2/c", "cell": {"a": 7.127, "b": 8.287, "c": 9.809, "beta": 103.25}, "sites": [["Hf", "4a", 0, 0, 0], ["As", "8f", 0.1907, 0.3628, 0.2016], ["O", "4e", 0, 0.4645, 0.25], ["O", "8f", 0.1059, 0.1873, 0.1313], ["O", "8f", 0.1432, 0.1607, 0.6495], ["O", "8f", 0.2396, 0.0172, 0.9133]]}}, "values": {"formation_energy_eV_per_atom": -2.072, "energy_above_hull_meV_per_atom": 5, "cohesive_energy_eV_per_atom": 5.27, "band_gap_eV": 4.74, "gap_is_direct": true, "least_direct_gap_eV": 4.74, "density_g_per_cm3": 5.21, "volume_Å3_per_atom": 14.04, "magnetic_order": "none", "formation_energy_with_spin_orbit_eV_per_atom": -2.069, "band_gap_with_spin_orbit_eV": 4.74, "least_direct_gap_with_spin_orbit_eV": 4.74, "dimensions_of_bonding": 3, "is_polar": false, "nearest_neighbours_Å": {"As–O": 1.66, "Hf–O": 2.05}, "neighbours": {"Hf": "6 O (2 at 2.05, 2 at 2.07 and 2 at 2.08 Å) [HfO₆ octahedron]", "As": "4 O (2 at 1.66, 1 at 1.67 and 1 at 1.75 Å) [AsO₄ tetrahedron, angles 105 to 114°]", "O1": "2 As at 1.75 Å (122° apart)", "O2": "1 As at 1.66 Å and 1 Hf at 2.05 Å (As–O–Hf 166°)", "O3": "1 As at 1.67 Å and 1 Hf at 2.07 Å (As–O–Hf 133°)", "O4": "1 As at 1.66 Å and 1 Hf at 2.08 Å (As–O–Hf 136°)"}, "lowest_mixture_of_other_formulas": [{"formula": "Hf2O(AsO4)2", "space_group": "C2/m", "share_of_atoms": 0.65, "formation_energy_eV_per_atom": -2.492, "structure_is_by_analogy": true}, {"formula": "As2O5", "space_group": "P2_12_12_1", "share_of_atoms": 0.35, "formation_energy_eV_per_atom": -1.209, "structure_is_from": "the Materials Project"}], "energy_above_that_mixture_meV_per_atom": -29}, "notes_on_the_results": {"notes": ["Through its 6 O, Hf shares corners with 6 As. Through its 4 O, As shares corners with 3 Hf and 1 As (As–O–As 122°).", "The crystal lies 5 meV per atom above another structure of this formula, one built by analogy with a form of TiAs₂O₇, in space group P2_1/c. That structure has a formation energy of −2.077 eV per atom and 15.7 Å³ per atom, and is listed with 40 atoms in its primitive cell. On its own mesh of k-points, that structure's gap is 5.0 eV in r²SCAN.", "The relaxed crystal is itself among the listed phases, one built by analogy with a form of TiAs₂O₇.", "No moments survive from a start with parallel spins.", "The band gap is direct, at Γ. The valence bands are as high at a point near k = (0.09, 0, 0.21), to within 0.01 eV. Here k is in the reciprocal axes of the conventional cell."]}, "run_times": {"relaxation_and_ground_state": ["The learned potential PET-MAD, first guess at the structure, which DFT may not use (20 atoms): 10 s on 4 vCPUs (AMD EPYC).", "r²SCAN single point, 2 runs (20 atoms): 10 s (24 k-points) and 23 s (45 k-points, spin-polarised) on 4 vCPUs (AMD EPYC).", "r²SCAN single point (20 atoms, 144 k-points): 11 s on 16 vCPUs (AMD EPYC).", "r²SCAN relaxation (20 atoms, 45 k-points, 5 steps): 9 s on 16 vCPUs (AMD EPYC).", "r²SCAN single point with band energies (20 atoms, 45 k-points, bands at 77 k-points): 14 s on 16 vCPUs (AMD EPYC).", "r²SCAN single point with band energies, 2 runs (20 atoms, 45 k-points): 13 s (bands at 16 k-points) and 13 s (bands at 10 k-points) on 4 vCPUs (AMD EPYC).", "r²SCAN+SOC single point with band energies (20 atoms, 24 k-points, bands at 11 k-points): 10 s on 16 vCPUs (AMD EPYC).", "Together these used 16 vCPU-minutes."]}}